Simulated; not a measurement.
{"formula": "SrPt2In", "space_group": "Pmma", "property": "orbital make-up of the electronic states", "method": {"name": "r²SCAN, with Löwdin's projections of the states", "program": "our DFT code", "known_error": "In our tests on 61 crystals, our DFT code and VASP agreed within 0.05 eV on a centre and 1 point on a share nine times in ten, but another choice of orbitals often changes a share by 10 to 60% of itself, and typically moves a centre by 0.1 eV, or by 0.3 for an early metal's d and 0.7 for a metal's p."}, "notes": ["Our DFT code projects the states on free atoms' orbitals, made orthogonal by Löwdin's method, and our own script averages over energy, so counts and shares are approximate.", "A shell's centre is the mean energy of the middle 80% of its filled states, over all its element's atoms, and its marks are the means around their 10% and 90% points. Its count includes its share of the bonds, so a formally empty shell has one too.", "Energies are from the Fermi level, and states are counted down to −12 eV, or −17 for In 5s and In 5p. A shell may have gaps between its marks, so its centre is a mean and needn't be a level. Weight in a distant band can pull a mark far out, and the centre too.", "Densities of states are of both spins, and are converged to about 5%, except beside narrow peaks and in dips. Those at the Fermi level are averaged over about 0.1 eV, so beside a steep edge they take in its tail.", "The rest of the states lies in shells that aren't named, such as most elements' outer s, or in no orbital, as between the atoms. Most metals' empty p shells aren't projected on, so their neighbours' counts and shares take in part of that weight.", "The empty d shell of Sr is projected on for the shares, and not for the counts.", "The d shell of Sr is wide enough to take in part of the neighbours' states, so its weight at the Fermi level can be too high.", "These states are calculated without spin–orbit coupling, which would split In 5p and Pt 5d."], "structure": {"cell": {"a": 5.659, "b": 4.383, "c": 7.335}, "sites": [["Sr", "2e", 0.25, 0, 0.282], ["Pt", "2b", 0, 0.5, 0], ["Pt", "2e", 0.25, 0, 0.8684], ["In", "2f", 0.25, 0.5, 0.6562]], "relaxed_in": "r²SCAN", "starting_structure": "a calculated one from the Alexandria database"}, "values": {"filled_shells": {"Pt 5d": {"electrons_per_atom": 9.1, "centre_eV": -3.0, "lower_mark_eV": -4.9, "upper_mark_eV": -1.2}, "In 5s": {"electrons_per_atom": 1.4, "centre_eV": -5.54, "lower_mark_eV": -7.7, "upper_mark_eV": -1.8}, "In 5p": {"electrons_per_atom": 2.3, "centre_eV": -2.51, "lower_mark_eV": -5.6, "upper_mark_eV": -0.4}}, "states_at_the_fermi_level_per_eV_per_atom": 0.46, "mean_states_per_eV_per_atom_in_ranges_from_the_fermi_level": {"−1.5 to 0 eV": 0.65, "−0.3 to 0 eV": 0.49, "0 to 0.3 eV": 0.44, "0 to 1.5 eV": 0.4}, "shares_at_the_fermi_level_percent": {"Pt 5d": 42, "In 5p": 25, "Sr 4d": 15, "In 5s": 3, "the rest": 15}, "states_at_the_fermi_level_per_eV_per_atom_of_its_element": {"Sr 4d": 0.28, "Pt 5d": 0.39, "In 5s": 0.058, "In 5p": 0.47}}, "ground_state": {"method": "r²SCAN", "program": "our DFT code", "energy_above_hull_meV_per_atom": 95, "magnetic_order": "none"}, "notes_on_the_results": {"notes": ["Within 1.5 eV of the Fermi level the density of states, per eV and atom and averaged over about 0.1 eV, is highest (1.13) at the lower end of that range. Within 1.5 eV of the Fermi level it is lowest (0.31) at +1.30 eV."]}, "run_times": {"this_property": ["Our DFT code, r²SCAN single point with density of states, 2 runs (8 atoms, 280 k-points, 1,620-point k-mesh for the density of states): 27 to 32 s each on 16 vCPUs (Intel Xeon).", "Of these, the runs added for the analysis of the shells (methods run: r²SCAN) used 7.2 vCPU-minutes.", "Of these, the runs added for the analysis of the Fermi level (methods run: r²SCAN) used 8.5 vCPU-minutes.", "A calculation may also rest on runs that weren't added for it."]}}